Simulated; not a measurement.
{"formula": "Y2AlGe2", "space_group": "P4/mbm", "property": "plasma frequency and Fermi velocity", "method": {"name": "r²SCAN", "program": "The DFT code and BoltzTraP2 26.3.1", "known_error": "In our tests on 28 metals, its plasma frequencies missed the measured ones by 13% in the median and were mostly too high, most of all in the magnets Fe and FeSn, at 1.7 and 2.6 times the measured."}, "notes": ["BoltzTraP2 interpolated the bands from 616 irreducible k-points. The sums over the Fermi surface are at 300 K, without spin–orbit coupling. The plasma frequency is Drude's, unscreened. All electrons are taken to have one mean free path λ, which isn't calculated. Correlations that make electrons heavier are left out."], "caution": "The crystal's structure or ground state is in some doubt; see the notes after the results.", "values": {"plasma_frequency_eV": 3.18, "rms_fermi_velocity_1e5_m_per_s": 4.49, "resistivity_times_mean_free_path_1e-16_ohm_m2": 23.6, "lowest_plasma_frequency_eV": 2.96, "highest_plasma_frequency_eV": 3.59, "resistivity_times_mean_free_path_along_best_axis_1e-16_ohm_m2": 19.5, "resistivity_times_mean_free_path_along_worst_axis_1e-16_ohm_m2": 26.3}, "structure": {"cell": {"a": 6.98, "c": 4.327}, "sites": [["Y", "4g", 0.1771, 0.6771, 0], ["Al", "2b", 0, 0, 0.5], ["Ge", "4h", 0.3714, 0.8714, 0.5]], "relaxed_in": "r²SCAN", "starting_structure": "a calculated one from the Alexandria database"}, "ground_state": {"method": "r²SCAN", "program": "dft", "energy_above_hull_meV_per_atom": 24, "magnetic_order": "none"}, "notes_on_the_results": {"notes": ["The plasma frequency is 2.96 eV in the ab plane and 3.59 along c, with a root mean square of 3.18. On their own k-mesh, these sums have 0.40 states per eV and atom at the Fermi level.", "The resistivity times λ is 26.3 × 10⁻¹⁶ Ω m² in the ab plane and 19.5 along c, with a harmonic mean of 23.6.", "The remaining notes are on the crystal's structure and ground state.", "Another structure of this formula, one built by analogy with a form of Y₂AlSi₂, in space group Immm, lies 18 meV per atom below the crystal."]}, "run_times": {"this_property": ["r²SCAN single point with band energies (10 atoms, 192 k-points, bands at 48 k-points): 18 s on 4 vCPUs (Intel Xeon).", "r²SCAN single point with band energies, 6 runs (10 atoms, 192 k-points): from 9 s (bands at 320 k-points) to 13 s (bands at 616 k-points) on 16 vCPUs, summing to 62 s.", "BoltzTraP2, band interpolation and Boltzmann transport, 4 runs (10 atoms, 5 bands): from 5 s (48 irreducible k-points) to 10 s (252 irreducible k-points) on 4 vCPUs (Intel Xeon), summing to 30 s.", "Together these used 20 vCPU-minutes."]}}